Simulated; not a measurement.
{"formula": "Zr6InSn", "space_group": "P-6m2", "property": "optical response and colour of a metal", "method": {"name": "r²SCAN", "program": "dft", "known_error": "In our tests on 21 metals, its reflectance near 633 nm missed the measured one by 4 percentage points in the median, but by 19 to 28 in copper, TiN and AuAl₂, and in an earlier test by 38 in VN."}, "notes": ["The spectrum is that of independent particles, without local fields or spin–orbit coupling. The free electrons' damping isn't calculated, but taken as 0.1 eV. The transitions between bands are smeared by 0.1 eV, and their lifetimes, which would smooth peaks and dips, are left out.", "A reflectance is a flat surface's at normal incidence, and the colour is that of its mirror reflection in daylight. They and ε are means over polarisations. The film is free-standing and has that mean ε, and the sunlight is AM1.5G. The sphere is far smaller than the wavelength, and a value for a range is a mean over photon energy.", "The lowest plasmon is taken as the first energy at which ε₁ rises through zero with an ε₂ under 2, or under 5 if that zero is sharp. The strongest peak of energy loss can lie far higher. Over 8 eV ε₁ often grazes zero, so the plasmon can be many eV wide, and another zero could have counted. Its energy hasn't been tested against measurement."], "values": {"unscreened_plasma_energy_of_free_electrons_eV": 2.59, "least_unscreened_plasma_energy_over_polarisations_eV": 2.03, "polarisation_of_plasmon_and_onset": "along c", "lowest_plasmon_eV": 16.49, "interband_onset_eV": null, "reflectance_percent": {"450 nm": 52, "550 nm": 55, "633 nm": 54, "650 nm": 54}, "permittivity_at_633_nm": {"ε1": 0.4, "ε2": 21}, "interband_ε2": {"0.5 eV": 85, "0.75 eV": 60, "1 eV": 52, "1.25 eV": 40, "1.5 eV": 27, "2 eV": 20, "3 eV": 14, "5 eV": 7.3}, "colour_CIELAB": {"L*": 79, "a*": -1, "b*": 2, "C*": 2}, "sunlight_absorbed_by_an_opaque_piece_percent": 40, "daylight_through_a_10_nm_film_percent": 22, "width_of_hyperbolic_range_eV": 0.0, "absorption_of_a_small_sphere_in_water_um2_per_um3": {"400 to 700 nm": 15, "700 to 1350 nm": 4.7}, "mean_interband_ε2_from_800_to_2500_nm": 50}, "structure": {"cell": {"a": 6.312, "c": 5.188}, "sites": [["Zr", "3j", 0.4978, 0.5022, 0], ["Zr", "3k", 0.8347, 0.1653, 0.5], ["In", "1a", 0, 0, 0], ["Sn", "1d", "1/3", "2/3", 0.5]], "relaxed_in": "r²SCAN", "starting_structure": "a calculated one from the Alexandria database"}, "ground_state": {"method": "r²SCAN", "program": "dft", "energy_above_hull_meV_per_atom": 23, "magnetic_order": "none"}, "notes_on_the_results": {"notes": ["The free electrons' plasma energy is 2.59 eV (2.0 across c and 3.5 along c). The plasmon is given for light polarised along c, where the crystal conducts best. That polarisation's ε₁ first rises through zero at 0.72 eV, but with an ε₂ of 50 that is too damped to count as a plasmon. The lowest zero that is sharp, or has little loss, is the plasmon at 16.49 eV.", "Up to 8 eV, the mean ε₂ of the transitions between bands has a local peak of 9.1 at 5.7 eV. For light polarised along c, the ε₂ of the transitions between bands is already over 1 at 0.3 eV, the lowest energy that is looked at, so no onset is given. A clear window, in which it stays under 1 just above the plasmon, is looked for only where the plasmon lies under 5 eV.", "At 633 nm, by axis, ε is −1.0 + 20i across c and 3.2 + 23i along c.", "The absorption of a small sphere of it in water has no strong, clear peak between 0.5 and 5 eV, but rises to 67 μm² per μm³ by 5 eV. The sphere's plasmon needs ε₁ near −3.5 and a small ε₂.", "From 0.3 eV, the lowest energy that is looked at, to 0.71 eV, ε₁ is negative for one polarisation and positive for another, and that is the widest of several such stretches. But to count as hyperbolic it has to be larger in size than ε₂ in both, and no such range is 0.05 eV wide. Within that stretch it comes nearest at 0.32 eV, where ε is 50 + 104i across c and −50 + 103i along c."]}, "run_times": {"this_property": ["r²SCAN single point with independent-particle optics (8 atoms, 441 k-points, 81 empty bands, k·p interpolation between the k-points): 17 min on 4 vCPUs (AMD EPYC)."]}}